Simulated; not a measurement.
{"property": "binding of a point defect to a dislocation", "host": "GaAs", "host_structure": "zinc-blende", "dislocation": "Frank partial of vacancy type", "burgers_vector": "1/3⟨111⟩, 3.27 Å long", "line": "⟨110⟩", "fault_plane": "{111}", "core": "Ga core", "form": "a bonding that the learned potential proposed, split or spread over 8 Å", "defect": "Ge in place of Ga", "series": ["Substitutes for Ga, and its vacancy, at the Frank partial of vacancy type (Ga core) in GaAs, by defect", "Ge in place of Ga at the dislocations of GaAs, by dislocation"], "definition": "The defect's energy in the perfect crystal less that at its best place found at the core, each over the same cell without it, so that a positive value means attraction. The defect is defined by the atoms added and removed, and may take any shape. The main value has the Fermi level at the middle of each method's own gap, and on each side the charge that HSE06 makes stable there, among those found. The cores' own bands keep their filling.", "cell": "A periodic cell of 616 atoms, 16.0 Å long along the line, has two straight dislocations of opposite sign, joined by a ribbon of intrinsic stacking fault. Each lies 18 Å from the nearest other, and the cell was strained to cancel its mean stress, except along the line. The two cores are chemically unlike, and can carry opposite charges, which shifts each one's electrostatic potential. One dislocation takes the defect.", "method": "Plane-wave PAW DFT in our DFT code, at 0 K, with no vibrations or spin–orbit coupling. Every run has a cutoff of 330 eV (the middle of its fade, and below the program's default for many elements), with our DFT code's larger frozen core for As, and Gaussian smearing of 0.01 eV. r²SCAN relaxed the structures, at its own lattice. The values in HSE06 and a dielectric-dependent r²SCAN hybrid (8.6% exact exchange, which is 1/ε∞ in r²SCAN) are single points on those. Each supercell's energy follows our DFT code's search for lower electronic states, magnetic ones included. The reference is a perfect supercell of 576 atoms with the same length along the line. Forces are under 0.02 eV/Å, at the k-point (¼, ¼, ¼). Charged cells have Kumagai and Oba's correction, with r²SCAN's static permittivity (a mean of 13.7), and the two cells are aligned by the potential at the atoms farthest from the cores. A charge counts only where our own test finds its carriers bound to the defect, and not spread through the cell or along a core. A carrier that only a hybrid's own relaxation would trap is missed.", "search": "At the core the learned potential PET-MAD made 62 relaxations, from unlike sites and from random leaps. At each charge of the main search another learned potential relaxed 42 starts. DFT relaxed 30 structures: the lowest of those and some sites picked for their strain or bonding, and at other charges its own lowest and some with a bond opened. The perfect crystal was searched likewise, with 6 in DFT.", "known_errors": "This kind of calculation missed its small check against measurements. In Si, r²SCAN binds neutral O 44% and neutral B 90% more strongly than measured, and neutral Au 53% more weakly, though measurements average over sites. A weaker check of sites, mostly against images of nitride alloys, passed with 9 of 10: in eight cases in GaN, AlN and diamond (four from one experiment) r²SCAN puts the solute on the observed side of the core, as its size alone would, and in GaN it picks the dislocation that gathers more Al, but not the one that gathers more Mg. Binding energies in other hosts, and the charge levels, are unchecked. In 15 repeats, a cell with 1.8 times the atoms changed r²SCAN's binding by 0.025 eV (3%) on average, and by up to 0.08 eV (20%) for a charged dopant in GaAs. In 5, a longer line changed it by 0.016 eV (1%) on average. In 29 random cases, two searches from different seeds, one twice as wide and neither with exchanges of atoms, gave main values within 0.05 eV in 25. For a vacancy and an interstitial in SiC they differed by 0.6 and 0.7 eV (19 and 66%). In 6 cases the energy at some charge differed by over 0.1 eV, so the other charges and the levels are less sure. On 67 bindings in 14 semiconductors, r²SCAN in VASP differed by 0.024 eV (2%) on average, and at most by 0.18 eV (43%), for Cu in InP. That leaves out five in which VASP ended in another spin state, and those in which it gave no value. In 58 tests of r²SCAN, PBEsol and RPBE on small cells, these settings gave forces within 0.5% of those at 600 eV with the default cores.", "doubts": ["A charged defect's binding here includes the electrostatic potential of a charged line, which depends on the distance to the other core, and in a real crystal on its screening."], "charge": {"at_the_core": 1, "in_the_perfect_crystal": 1}, "binding_energy_eV": {"r²SCAN": 0.62, "HSE06": 0.64, "dielectric-dependent r²SCAN hybrid": 0.64}, "agreement": "All find attraction. They span 0.02 eV, or 3% of their mean size.", "by_charge": {"+1": {"r²SCAN at the core": "3 As + 1 Ga at 2.42–2.54 Å, 0.0 μB", "r²SCAN in the perfect crystal": "4 As at 2.46 Å, 0.0 μB", "binding_eV": {"r²SCAN": 0.62, "HSE06": 0.64}}, "0": {"r²SCAN at the core": "1 Ga + 3 As at 2.44–2.46 Å, 1.0 μB, and metastable, as freeing carriers to a band gains 0.10 eV", "r²SCAN in the perfect crystal": "4 As at 2.51–2.52 Å, 1.0 μB, and metastable, as freeing carriers to a band gains 0.29 eV"}, "−1": {"r²SCAN at the core": "2 Ga + 2 As at 2.42–2.56 Å, 0.0 μB", "r²SCAN in the perfect crystal": "4 As at 2.53–2.54 Å, 0.0 μB, and metastable, as freeing carriers to a band gains 0.75 eV"}, "−2": {"r²SCAN at the core": "3 Ga + 1 As at 2.41–2.68 Å, 1.0 μB, but not stable while the clean core is neutral, so the core itself may hold these carriers", "r²SCAN in the perfect crystal": "not calculated"}, "−3": {"r²SCAN at the core": "3 Ga + 1 As at 2.39–2.60 Å, 0.0 μB, but not stable while the clean core is neutral, so the core itself may hold these carriers", "r²SCAN in the perfect crystal": "not calculated"}}, "charge_levels": {"about": "Transitions between the charges that count, in eV above the perfect crystal's valence edge, so with no shallow, hydrogen-like ones. HSE06 has only the charges that r²SCAN makes stable, or nearly so, in or near its gap, at the core or in the crystal. The core's are given only within the window in which the clean core stays neutral, as judged by the clean array's bands and by opening a bond to trap two carriers.", "r²SCAN": {"crystal's_gap": 0.96, "in_the_perfect_crystal": "none found", "window": [0.09, 0.85], "at_the_core": {"+1/−1": 0.59}, "binding_eV_with_the_Fermi_level_at_the_window's_ends": [0.62, 1.14]}, "HSE06": {"crystal's_gap": 1.36, "in_the_perfect_crystal": "none found", "window": [0.1, 1.22], "at_the_core": {"+1/−1": 0.85}, "binding_eV_with_the_Fermi_level_at_the_window's_ends": [0.64, 1.38]}}, "by_place": {"about": "r²SCAN's binding at each unlike place that it relaxed, with the charge +1 there and in the perfect crystal. It leaves out 2 where the defect didn't hold that charge or the other dislocation changed, which may be lower.", "columns": ["x from the core's middle (Å)", "y", "the clean site's volume (% over the crystal's)", "nearest atoms", "binding (eV)"], "rows": [[-0.2, 3.3, -2.9, "3 As + 1 Ga at 2.42–2.54 Å", 0.62], [1.8, -2.4, -3.0, "1 Ga + 3 As at 2.43–2.45 Å", 0.45], [-1.4, -3.0, -3.6, "4 As at 2.43–2.45 Å", 0.27], [-3.5, 3.4, -5.7, "4 As at 2.41–2.44 Å", 0.24], [0.7, -0.3, 9.4, "3 As + 1 Ga at 2.43–2.61 Å", 0.16], [-6.7, 13.2, -0.2, "4 As at 2.45–2.46 Å", -0.02, "between the dislocations"], [5.3, -1.5, 13.6, "4 As at 2.48–2.65 Å", -0.2]]}, "structures_in_r²SCAN": {"about": "Of the main states. Atoms are given in Å from the guest, with z along the line, and at the core y normal to {111}. The crystal's nearest neighbours are 2.45 Å apart. A Löwdin charge depends on its basis, and suits only a comparison of the two places.", "clean_core": {"period_ang": 8.02, "in_8.02_ang_of_line": {"rings_of_3_4_5_or_7_atoms": {"4": 2, "5": 7, "7": 6}, "atoms_without_their_four_usual_neighbours": {"As bonded to 5 Ga": 2, "Ga bonded to 3 As and 1 Ga": 6}}, "shortest_and_longest_bonds_ang": {"Ga–As": [2.38, 2.72], "Ga–Ga": [2.4, 2.47]}, "least_and_greatest_bond_angle_deg": [75, 157]}, "at_the_core": {"ang_from_the_core's_middle": 3.3, "side": "level with its middle", "clean_site's_Voronoi_volume_percent_over_the_crystal's": -2.9, "clean_site's_neighbours": {"As": 3, "Ga": 1}, "electron's_potential_energy_at_the_clean_site_over_the_far_atoms'_eV": 0.51, "nearest_atoms": "3 As + 1 Ga at 2.42–2.54 Å", "ang_off_its_site": 0.04, "host_atoms_that_moved_over_0.3_bonds": 0, "Lowdin_charge_e": 0.16, "moment_added_to_the_cell_muB": 0.0, "charge_correction_eV": 0.05, "atoms": ["Ge 0.00 0.00 0.00", "As 0.15 2.28 -0.78", "As -2.20 -0.69 -0.78", "As 1.90 -1.34 -0.79", "Ga 0.01 0.00 2.54", "Ga -0.95 3.23 1.21", "Ga -3.39 0.09 1.22", "Ga 3.34 -0.95 1.21", "Ga 2.55 2.64 -0.79", "Ga 0.91 -3.56 -0.81", "Ga -2.22 -3.10 -0.79", "As 0.15 2.31 3.18", "As -2.21 -0.70 3.19", "As 1.93 -1.35 3.19", "As 3.57 1.58 1.20", "As -0.85 -3.81 1.22", "As -3.27 2.51 1.20", "Ga -0.97 3.07 -2.84", "Ga -3.29 0.13 -2.83", "Ga 3.27 -0.82 -2.83"]}, "in_the_perfect_crystal": {"nearest_atoms": "4 As at 2.46 Å", "ang_off_its_site": 0.0, "host_atoms_that_moved_over_0.3_bonds": 0, "Lowdin_charge_e": 0.25, "moment_added_to_the_cell_muB": 0.0, "charge_correction_eV": 0.06, "atoms": ["Ge 0.00 0.00 0.00", "As 0.00 2.46 0.00", "As -2.32 -0.82 0.00", "As 1.16 -0.82 -2.01", "As 1.16 -0.82 2.01", "Ga -3.47 0.02 -2.03", "Ga -1.17 3.27 -2.03", "Ga -3.47 0.02 2.03", "Ga -1.18 3.27 2.03", "Ga 2.35 3.27 0.00", "Ga 1.15 -3.31 -1.99", "Ga 3.50 0.02 -1.99", "Ga 1.15 -3.30 1.99", "Ga 3.50 0.02 1.99", "Ga -0.03 0.02 -4.03", "Ga -2.30 -3.31 0.00", "Ga -0.03 0.02 4.03"]}}, "run_times": ["r²SCAN relaxation of the host alone in the dipole's cell, with a search for lower electronic states, in our DFT code (616 atoms): 56 s on one H200.", "a search of a defect's sites and shapes, with the learned potential PET-MAD, 2 runs (576 to 616 atoms): 198 to 370 s each on 16 vCPUs (AMD EPYC, AMD EPYC 9755).", "r²SCAN relaxation of the defect in the dipole's cell, with a search for lower electronic states, in our DFT code, 30 runs (616 atoms): 54 to 178 s each on one H100.", "relaxations with a learned potential, and not DFT, 8 runs (576 to 616 atoms): 2 to 9 s each on one shared H100.", "r²SCAN relaxation of the host after the guest has left, in the dipole's cell, with a search for lower electronic states, in our DFT code, 5 runs (616 atoms): 65 to 83 s each on one H100.", "HSE06 single point of the defect in the dipole's cell, with a search for lower electronic states, in our DFT code, 3 runs (616 atoms): 115 to 117 s each on one H100.", "HSE06 single point of the host alone in the dipole's cell, with a search for lower electronic states, in our DFT code (616 atoms): 108 s on one H200.", "r²SCAN relaxation of carriers that the clean core traps, in the dipole's cell, with a search for lower electronic states, in our DFT code, 2 runs (616 atoms): 59 to 102 s each on one H200.", "HSE06 single point of carriers that the clean core traps, in the dipole's cell, with a search for lower electronic states, in our DFT code (616 atoms): 102 s on one H200.", "dielectric-dependent r²SCAN hybrid single point of the defect in the dipole's cell, with a search for lower electronic states, in our DFT code (616 atoms): 152 s on one H100.", "dielectric-dependent r²SCAN hybrid single point of the host alone in the dipole's cell, with a search for lower electronic states, in our DFT code (616 atoms): 134 s on one H200.", "r²SCAN relaxation of the host alone in the perfect supercell, with a search for lower electronic states, in our DFT code (576 atoms): 41 s on one H100.", "r²SCAN relaxation of the defect in the perfect supercell, with a search for lower electronic states, in our DFT code, 6 runs (576 atoms): 44 to 150 s each on one H100.", "HSE06 single point of the defect in the perfect supercell, with a search for lower electronic states, in our DFT code, 2 runs (576 atoms): 98 to 116 s each on one H100.", "HSE06 single point of the host alone in the perfect supercell, with a search for lower electronic states, in our DFT code (576 atoms): 87 s on one H200.", "dielectric-dependent r²SCAN hybrid single point of the defect in the perfect supercell, with a search for lower electronic states, in our DFT code (576 atoms): 123 s on one H100.", "dielectric-dependent r²SCAN hybrid single point of the host alone in the perfect supercell, with a search for lower electronic states, in our DFT code (576 atoms): 114 s on one H200."]}